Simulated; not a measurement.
{"formula": "SmPdSn", "space_group": "Pnma", "property": "Bader charges", "method": {"name": "r²SCAN, with Bader's analysis of the density", "program": "our DFT code", "known_error": "In our tests on ten compounds of lanthanides with 4f in the core, our DFT code's charge on the lanthanide was 0.03 to 0.08 e higher than VASP's, and no other element's differed by more."}, "notes": ["A Bader charge is not an oxidation state: in a salt it's usually smaller, and in an alloy it also counts how the atoms share the space.", "Our own script averages the atoms' charges, and gives any maximum of the density on a bond between two like atoms of a non-metal or metalloid to those atoms.", "Electrons between the atoms, as in an electride, count as an atom's unless the density has a maximum there.", "The values leave out spin–orbit coupling.", "The remaining notes are on the crystal's structure and ground state.", "Sm is calculated as trivalent, with its 4f electrons held in the core, so their moment and levels are left out. Its PAW file is pslibrary's, regenerated with an added f projector that was set by agreement with VASP.", "The ground state's values with spin–orbit coupling are our DFT code's without it, plus the changes that VASP finds in r²SCAN, since our DFT code can't add it with our PAW files that hold 4f electrons in the core."], "caution": "The crystal's structure or ground state is in some doubt; see the notes after the results.", "values": {"mean_charges_e": {"Sm": 1.55, "Pd": -1.14, "Sn": -0.42}, "mean_basin_volumes_Å3": {"Sm": 19.5, "Pd": 23.9, "Sn": 25.2}}, "structure": {"cell": {"a": 7.383, "b": 4.664, "c": 7.968}, "sites": [["Sm", "4c", -0.0108, 0.25, 0.2053], ["Pd", "4c", 0.2005, 0.25, 0.5838], ["Sn", "4c", 0.3077, 0.25, 0.9121]], "relaxed_in": "r²SCAN", "starting_structure": "a measured one from the Crystallography Open Database"}, "ground_state": {"method": "r²SCAN", "program": "our DFT code", "energy_above_hull_meV_per_atom": 0, "magnetic_order_without_4f_moments": "none"}, "notes_on_the_results": {"notes": ["The remaining notes are on the crystal's structure and ground state.", "Learned potentials relaxed some other structures of this formula and put them higher, and DFT didn't calculate them, so one may still be lower."]}, "run_times": {"this_property": ["Our DFT code, r²SCAN single point with Bader charges (12 atoms, 320 k-points): 16 s on 16 vCPUs (AMD EPYC)."]}}